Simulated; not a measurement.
{"formula": "La5CeP6", "space_group": "C2/m", "property": "magnetic ground state among collinear orders", "method": {"name": "r²SCAN+rVV10", "program": "dft", "known_error": "On compounds of Ce, Yb and the actinides in our tests, it told rightly whether a magnet has a net moment or is an antiferromagnet in 29 of 41, and gave moments to 30 of 43 that have no magnetic order. Its competing phases and elements may have used any of our builds. Put on one zero, their energies agreed within 0.13 meV per atom in nine of ten, but about one magnetic run in fifty ended in another state."}, "notes": ["The moments are spins alone, and a site's is that within a sphere whose radius is about 0.4 of its atom's shortest bond.", "The polarisation is averaged over about 0.1 eV.", "r²SCAN leaves the 4f electron of trivalent Ce at the Fermi level, which can make an insulator a metal. A partly filled 4f shell has several states in r²SCAN, and a calculation can end in one that is up to 0.1 eV per atom above the lowest.", "r²SCAN+rVV10 can give a metal moments that are too large, or that the real one lacks, and can choose the wrong order.", "The moment on Ce is the spin alone, without the orbital moment, which opposes the spin and is usually larger."], "caution": "Some of these results are doubtful; see the notes after them.", "values": {"magnetic_order": "ferromagnetic", "kind_of_order_is_decided_in_this_method": false, "net_moment_μB_per_formula_unit": 0.78, "magnetisation_T": 0.028, "site_moments_μB": {"Ce": 0.8}, "spin_polarisation_at_fermi_level_percent": 79, "list_of_orders": [{"order": "spins opposed in 1/4 of the Ce–Ce pairs at 7.37 Å", "energy_meV_per_magnetic_atom": -0.1}, {"order": "spins opposed in half of the Ce–Ce pairs at 7.37 Å", "energy_meV_per_magnetic_atom": 0.0}, {"order": "parallel spins", "energy_meV_per_magnetic_atom": 0}, {"order": "spins opposed in 3/4 of the Ce–Ce pairs at 7.37 Å", "energy_meV_per_magnetic_atom": 0.6}]}, "structure": {"cell": {"a": 7.374, "b": 12.773, "c": 7.373, "beta": 109.48}, "sites": [["La", "2a", 0, 0, 0], ["La", "4g", 0, 0.333, 0], ["La", "4h", 0, 0.1665, 0.5], ["Ce", "2d", 0, 0.5, 0.5], ["P", "4i", 0.2541, 0, 0.7471], ["P", "8j", 0.2467, 0.3358, 0.7474]], "relaxed_in": "r²SCAN+rVV10", "starting_structure": "a calculated one from the Alexandria database"}, "ground_state": {"method": "r²SCAN+rVV10", "program": "dft", "energy_above_hull_meV_per_atom": 0}, "notes_on_the_results": {"notes": ["By their coarse meshes of k-points, the list's energies can be several meV off.", "The magnetic order is undecided, since the lowest states are too close to rank with confidence. One of them has opposed spins and no net moment, and the values are for another. The spins lie 7.4 Å or more apart and hardly couple, so they would be paramagnetic at all but the lowest temperatures.", "This is the lowest state found from seven collinear starts. The list's distances and energies, per Ce, are from rougher runs with fewer k-points, on the structure relaxed from parallel spins. With the full k-points, and relaxed only where that promised a gain, the best other state lies 0.2 meV per Ce higher. The list leaves out the state without moments, which lies at +218."]}}